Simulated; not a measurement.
{"formula": "Pb4Cu(SO4)2(OH)6", "space_group": "P-1", "property": "magnetic ordering temperature, exchange couplings and magnons", "method": {"name": "r²SCAN+U (U = 3 eV on Cu) fit to collinear orders' energies, with a classical Monte Carlo", "program": "The DFT code and UppASD 6.0.2", "known_error": "Our tests had too few crystals with such spins to give its error."}, "notes": ["These values belong to the calculated collinear order, which may well not be the real one, and another order would have others.", "The couplings are from the energies of collinear orders, with the relaxed crystal held. 14 runs were made, in cells of up to 54 atoms. The k-meshes have 16 to 18 points.", "They are fitted to E = −Σ J e·e over pairs of unit vectors, so a positive J favours parallel spins. There are 7 couplings, out to 9.2 Å, which take in those of longer bonds. They have as many terms as there are energies, so nothing tests the fit.", "Without a U, this fit gave KCuF₃ five times its measured temperature, so with spins on Cu its temperatures may be far too high.", "The model leaves out anisotropy, which can hold a collinear order against a small gain.", "The Curie–Weiss temperature is much rougher than an ordering temperature, and can have the wrong sign where couplings compete.", "A coupling's neighbours are the number of such pairs that an atom of its first site has, on average.", "With the same couplings, quantum spins S would have mean-field and Curie–Weiss temperatures (S + 1)/S times as large as these classical ones.", "With a U the couplings and magnons may still be too strong. Classical spins order too low, which can hide that in the temperature.", "The values leave out spin–orbit coupling.", "The remaining notes are on the crystal's structure and ground state.", "In our tests on ten oxides and oxychlorides of divalent Cu, the gap in r²SCAN with a U missed measured ones by 0.4 eV on average, and was from 1.0 too narrow to 0.4 too wide.", "r²SCAN+U can choose the wrong magnetic order, or give one to a crystal that really has none.", "Where Cu is beyond divalent, the gap and the moments can be false: r²SCAN with a U gave both to LaCuO₃, whose films are paramagnetic metals (Wang et al., arXiv:2504.07369, 2025)."], "caution": "Some of these results are doubtful; see the notes after them.", "values": {"curie_temperature_K": null, "mean_field_temperature_K": null, "curie_weiss_temperature_K": 0.26, "model_keeps_the_order": false, "magnon_bandwidth_meV": null, "mean_spins_with_what_they_induce_μB": {"Cu": 1.0}, "chief_couplings": [{"pair": "Cu–Cu", "distance_Å": 5.82, "neighbours": 2, "J_meV": 0.04}, {"pair": "Cu–Cu", "distance_Å": 7.98, "neighbours": 4, "J_meV": 0.0}, {"pair": "Cu–Cu", "distance_Å": 8.93, "neighbours": 2, "J_meV": 0.0}, {"pair": "Cu–Cu", "distance_Å": 9.01, "neighbours": 2, "J_meV": 0.0}, {"pair": "Cu–Cu", "distance_Å": 9.22, "neighbours": 4, "J_meV": 0.0}]}, "structure": {"cell": {"a": 5.819, "b": 7.979, "c": 7.982, "alpha": 111.92, "beta": 97.65, "gamma": 100.12}, "sites": [["Pb", "2i", 0.3693, 0.2552, 0.4883], ["Pb", "2i", 0.4424, 0.7291, 0.9537], ["Cu", "1a", 0, 0, 0], ["H", "2i", 0.1576, 0.3446, 0.1946], ["H", "2i", 0.1809, 0.59, 0.5494], ["H", "2i", 0.2184, 0.9199, 0.7499], ["S", "2i", 0.06, 0.7374, 0.2767], ["O", "2i", 0.0846, 0.8097, 0.482], ["O", "2i", 0.1706, 0.5777, 0.2158], ["O", "2i", 0.1871, 0.8856, 0.2275], ["O", "2i", 0.1977, 0.3178, 0.811], ["O", "2i", 0.2103, 0.2325, 0.1861], ["O", "2i", 0.2759, 0.957, 0.8815], ["O", "2i", 0.3221, 0.5638, 0.6031]], "relaxed_in": "r²SCAN+U (U = 3 eV on Cu)", "starting_structure": "a measured one from the Crystallography Open Database"}, "ground_state": {"method": "r²SCAN+U", "program": "dft", "energy_above_hull_meV_per_atom": 0, "magnetic_order": "ferromagnetic", "kind_of_order_is_decided_in_this_method": false}, "notes_on_the_results": {"notes": ["All of one atom's couplings add up to: Cu +0.07 meV.", "Cooled in UppASD, the model ends in another collinear order, 0.02 meV per spin below this order. That gain is 36.4% of the cooled state's energy. In that state the Cu–Cu pairs at 8.93 Å that are parallel in this order have a mean cosine of −1.00, and the Cu–Cu pairs at 9.22 Å that are parallel in this order have a mean cosine of −1.00.", "In a classical Monte Carlo (UppASD) the cooled state orders at 0.18 K, against 0.41 K in mean field. Since that state isn't the collinear order that was calculated, neither of its temperatures is given as a value. In one direction its order has next to no stiffness, since its layers or chains are hardly coupled or since couplings cancel, and a lone layer or chain of such spins never quite orders. So the Monte Carlo's figure is only an estimate: the temperature at which the order spreads across the finite sample that was simulated, or across one of its layers. Whether and where the real crystal orders would depend on its anisotropy and on quantum fluctuations, which are left out.", "The remaining notes are on the crystal's structure and ground state.", "The magnetic order is undecided, since the lowest states are too close to rank with confidence."]}, "run_times": {"this_property": ["r²SCAN+U single point, 14 runs (54 atoms, spin-polarised): from 19 s (18 k-points) to 27 s (16 k-points) on 16 vCPUs (AMD EPYC), summing to 5.4 min.", "UppASD, classical Heisenberg Monte Carlo temperature scan with the model's ground state (1 spin and 7 couplings per cell, supercells of some thousands of spins): 35 s on 16 vCPUs (AMD EPYC).", "Together these used 95 vCPU-minutes."]}}